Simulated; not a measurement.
{"formula": "Sr2MnTeO6", "space_group": "P2_1/c", "property": "magnetic ground state among collinear orders", "method": {"name": "r²SCAN+U (U = 1.7 eV on Mn)", "program": "dft", "known_error": "On oxides and halides with a U in our tests, it told rightly whether a magnet has a net moment or is an antiferromagnet in 158 of 184, missed measured ordered moments by 0.3 μB on average, and gave an order to 10 of 11 that really have none. Its competing phases and elements may have used any of our builds. Put on one zero, their energies agreed within 0.13 meV per atom in nine of ten, but about one magnetic run in fifty ended in another state."}, "notes": ["The moments are spins alone, and a site's is that within a sphere whose radius is about 0.4 of its atom's shortest bond.", "The values with spin–orbit coupling rest on a further run, with no atom moved and the spins started along c. All the others leave it out.", "In our tests on oxides of divalent Mn or Ni, the gap in r²SCAN with a U was mostly too narrow, by up to 1.8 eV."], "caution": "Some of these results are doubtful; see the notes after them.", "values": {"magnetic_order": "antiferromagnetic", "kind_of_order_is_decided_in_this_method": true, "net_moment_μB_per_formula_unit": 0.0, "site_moments_μB": {"Mn": [4.19, -4.19]}, "with_spin_orbit": {"sizes_of_spin_moments_μB": {"Mn": 4.19}}, "without_it_on_the_same_k_points": {"sizes_of_spin_moments_μB": {"Mn": 4.19}}, "list_of_orders": [{"order": "the ground state's order (spins opposed in 2/3 of the Mn–Mn pairs at 5.69 Å)", "energy_meV_per_magnetic_atom": -27}, {"order": "spins opposed in half of the Mn–Mn pairs at 5.69 Å", "energy_meV_per_magnetic_atom": -20}, {"order": "spins opposed in 1/3 of the Mn–Mn pairs at 5.69 Å", "energy_meV_per_magnetic_atom": -13.6}, {"order": "parallel spins", "energy_meV_per_magnetic_atom": 0}]}, "structure": {"cell": {"a": 5.704, "b": 5.691, "c": 9.842, "beta": 125.31}, "sites": [["Sr", "4e", 0.2541, 0.0224, 0.75], ["Mn", "2a", 0, 0, 0], ["Te", "2d", 0.5, 0, 0.5], ["O", "4e", 0.2035, 0.0099, 0.2633], ["O", "4e", 0.2678, 0.71, 0.0309], ["O", "4e", 0.3247, 0.2347, 0.0319]], "relaxed_in": "r²SCAN+U (U = 1.7 eV on Mn)", "starting_structure": "a calculated one from the Materials Project"}, "ground_state": {"method": "r²SCAN+U", "program": "dft", "energy_above_hull_meV_per_atom": 0}, "notes_on_the_results": {"notes": ["By their coarse meshes of k-points, the list's energies can be several meV off.", "Spins are opposed in 2/3 of the Mn–Mn pairs at 5.69 Å and in none at 8.03 Å. The spins form alternating (001) layers, 4.0 Å apart.", "This is the lowest state found from eight collinear starts. The list's distances and energies, per Mn, are from rougher runs with fewer k-points, on the structure relaxed from parallel spins. With the two compared states relaxed and with the full k-points, this state lies 28 meV per Mn below parallel spins."]}}